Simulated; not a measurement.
{"step": "Al(dmap)Cl* → Al(dmap)* + Cl*", "abbreviations": {"dmap": "1-dimethylamino-2-propoxide, C5H12NO"}, "face": "θ-CuAl₂(101)", "about": "Part of a network of reactions for the thermal atomic layer deposition of CuAl2 on itself. The slab was cut from the crystal at rev-vdW-DF2's lattice (a = 6.044, c = 4.870 Å), and is 6.3 Å thick, with its lowest 42% of atoms held and Al and Cu outermost. In rev-vdW-DF2 its surface energy is 20% above that of the lowest face that was tried, (001), at chemical potentials midway between those of the film's equilibria with its two neighbouring solids. In rev-vdW-DF2's tests of this slab with Cl, CO and an adatom, a finer k-mesh than the energies' moved an energy of adsorption by up to 0.03 eV (2.5%), a wider cell (where the site was the same) by 0.01 eV (1.1%), and more held layers by 0.11 eV (10.4%), where the percentages are of those energies' mean size. By rev-vdW-DF2's static energies this ending would take up more Al even at the film's Al-poor limit, so a lone fragment here binds to a face that would probably be partly covered. The film is taken to be this form of the crystal, though it may grow in another, or be amorphous.", "method": "Plane-wave PAW DFT in our DFT code. rev-vdW-DF2 made the structures and vibrations, from starts that learned potentials proposed, and r²SCAN+rVV10, optB88-vdW and RPBE are single points on those structures. optB88-vdW is close kin to rev-vdW-DF2, so their agreement shows little, and RPBE has no dispersion, so it binds large fragments too weakly. A star marks what is adsorbed. Each fragment is alone in its cell on a clean face, where a film that grows is crowded and rough. Energies are electronic, with no zero-point energy unless they say so. The slab is Al48Cu24, with its lowest 30 atoms held, in a cell of 1.41 nm² by 25 Å, with a dipole correction. Its k-mesh is 2×2 shifted for structures and 3×3 shifted for energies, which are extrapolated from a Gaussian smearing of 0.2 eV. Each energy had a search for lower electronic states. rev-vdW-DF2's also tested for a magnet, and the other methods have spin only where it found one. Wavenumbers are with the slab held still, so by the reduced mass the stretch of a bond to one of its atoms is too low, by up to about half where that atom is much the lighter. Reactants and products are each at their lowest found, and apart, from runs that aren't among those timed here. Atoms count as bonded within 1.22 times the sum of their covalent radii plus 0.1 Å, and hollows of different stacking aren't told apart.", "search": "The learned potential PET-MAD began 18 scans and 40 guesses with the bonds half made, and refined the lowest, which it also tried at 24 other places. Another learned potential climbed from 32 copies of the lowest tops. DFT tried 4 of the lowest paths, and a lower one may exist. Moves between sites and conformers are taken to be faster than the step. One calculator jumped between all these structures, which is the likely cause of any warning on its trajectory's energy.", "known_errors": ["Against 15 barriers of small molecules on Ru, Rh, Ir and NiAl, derived from measurements (three are those of functionals that match molecular beams, one of them RPBE), the mean absolute error was 0.41 eV (46% of the mean size) in rev-vdW-DF2, 0.50 (55%) in r²SCAN+rVV10, 0.35 (39%) in optB88-vdW and 0.16 (18%) in RPBE. On average rev-vdW-DF2 put the 7 from the gas 0.56 eV (77%) too low, the 5 splittings on the surface 0.29 eV (31%) too low and the 3 recombinations 0.28 eV (22%) too high. In rev-vdW-DF2, 29 differences between them of over 0.2 eV (0.87 on average) were 58% off, and 86% had the right sign. So rev-vdW-DF2 missed our pass mark (0.2 eV and 25%, with differences under 50% off and 85% right in sign). RPBE met it. Trends between faces are barely tested. No measured case had a halogen, a precursor or a large ligand, or was on Mo or a silicide.", "In all 26 whole reactions that were checked against tabulated enthalpies (of metal halides, carbonyls and RuO₄), all four methods put the way from the gaseous precursor to the film too far uphill, by a mean 1.6 to 1.9 eV a molecule (47% to 57% of the mean size). Their spread doesn't show this error, and how it's shared among the steps is unknown.", "A random 162 steps were searched again on PET-MAD alone, about three times as hard and from another seed. In rev-vdW-DF2 its top was over 0.1 eV lower (about 14% of a typical barrier) in 24, and that much higher in 11. Only 10 of the lower ones were converged saddles that lead to the products, and those were at most 0.5 eV lower.", "As a test of the program alone, VASP made r²SCAN+rVV10 single points on the same structures for 1099 steps of smaller fragments without spin. Its barriers differed from our DFT code's by a mean 0.004 eV (0.6% of their mean size), and by at most 0.03."], "outcome": "The top is a saddle that was converged on DFT's forces, with a negative curvature along its mode. DFT relaxations from its two sides gave the structures before and after it. Those could stop at 0.05 eV/Å, so either may be a shelf and no true minimum.", "top_above_the_reactants_eV": {"rev-vdW-DF2": 0.54, "r²SCAN+rVV10": 0.69, "optB88-vdW": 0.57, "RPBE": 0.6, "range": "0.15 eV, 25% of their mean size (0.15 eV without RPBE)"}, "reaction_energy_eV": {"rev-vdW-DF2": 0.23, "r²SCAN+rVV10": 0.19, "optB88-vdW": 0.34, "RPBE": 0.24, "range": "0.15 eV, 60% of their mean size (0.15 eV without RPBE)", "signs": "agree"}, "rates": {"about": "By transition-state theory, at kT/h over the highest in free energy of the top and the two sides, with no tunnelling, diffusion or count of equivalent paths. Where two fragments meet, a constant is per site, and is to be multiplied by both coverages. The adsorbate's atoms vibrate harmonically on a rigid slab, with imaginary modes and those under 50 cm⁻¹ raised to that, which understates the entropy of what is loosely bound.", "°C": [200, 300, 400], "forward": {"rev-vdW-DF2_zero_point_change_to_the_top_eV": -0.02, "rev-vdW-DF2_prefactor_over_the_top_at_300_°C_per_s": "4.5e+12", "log10_rate_constant_per_s": {"rev-vdW-DF2": [7.1, 8.1, 8.8], "r²SCAN+rVV10": [5.6, 6.8, 7.7], "optB88-vdW": [6.9, 7.9, 8.6], "RPBE": [6.4, 7.5, 8.3], "range": [1.5, 1.3, 1.1], "range_without_RPBE": [1.5, 1.3, 1.1]}}, "backward": {"rev-vdW-DF2_zero_point_change_to_the_top_eV": 0.0, "rev-vdW-DF2_prefactor_over_the_top_at_300_°C_per_s": "3.6e+12", "log10_rate_constant_per_s": {"rev-vdW-DF2": [9.3, 9.9, 10.3], "r²SCAN+rVV10": [7.3, 8.2, 8.9], "optB88-vdW": [10.1, 10.6, 10.9], "RPBE": [8.6, 9.3, 9.8], "range": [2.8, 2.4, 2.0], "range_without_RPBE": [2.8, 2.4, 2.0]}}}, "in_rev-vdW-DF2": {"apart": {"Al(dmap)Cl*": "Al to 1 Al and 1 Cu; O to 1 Al", "Al(dmap)*": "Al to 4 Al and 1 Cu; O to 1 Al", "Cl*": "Cl to 1 Al and 1 Cu"}, "along_the_path": {"before": {"eV_against_the_top_on_the_structures_mesh": -0.44, "parting_Al1–Cl21_Å": 2.21, "bonded": "Al to 1 Al and 1 Cu; O to 1 Al"}, "top": {"eV_against_the_top_on_the_structures_mesh": 0.0, "parting_Al1–Cl21_Å": 3.06, "bonded": "Al to 2 Al and 1 Cu; O to 1 Al; Cl to 1 Al"}, "after": {"eV_against_the_top_on_the_structures_mesh": -0.42, "parting_Al1–Cl21_Å": 5.54, "bonded": "Al to 4 Al and 1 Cu; O to 1 Al; Cl to 1 Al and 1 Cu"}}, "at_the_top": {"bonds_to_the_slab_Å": {"Al1–Cu(s)": [2.33], "Al1–Al(s)": [2.76, 3.12], "O8–Al(s)": [1.95], "Cl21–Al(s)": [2.35]}, "own_bonds_Å": {"C2–C6": 1.52, "Al1–O8": 1.85, "C6–O8": 1.46, "C6–C9": 1.53, "Al1–N12": 2.07, "C9–N12": 1.49, "N12–C13": 1.48, "N12–C17": 1.49}, "bader_charge_e": -0.28, "bader_charges_e": {"Al1": 1.53, "C2": 0.02, "C6": 0.44, "O8": -1.44, "C9": 0.28, "N12": -1.14, "C13": 0.28, "C17": 0.27, "Cl21": -0.84}, "work_function_eV": {"clean": 4.6, "with_it": 3.16}, "d_band_centre_of_the_bonded_atoms_when_clean_eV": -3.3, "largest_move_of_a_slab_atom_Å": 0.42, "wavenumbers_cm-1": "82i 44 53 63 75 100 123 142 166 185 196 218 242 254 264 294 308 360 410 425 487 488 528 609 810 818 910 921 982 997 1036 1069 1082 1117 1168 1171 1227 1261 1302 1321 1360 1365 1393 1414 1429 1430 1433 1438 1444 1451 1459 2909 2923 2927 2931 2934 2997 3004 3012 3013 3016 3040 3050", "structure_Å": "Al1 0.00 0.00 1.30; C2 -2.51 -2.55 3.17; H3 -3.34 -2.84 2.51; H4 -1.68 -3.25 3.03; H5 -2.87 -2.63 4.21; C6 -2.07 -1.12 2.89; H7 -2.94 -0.44 2.94; O8 -1.53 -1.02 1.54; C9 -0.97 -0.67 3.84; H10 -0.22 -1.47 3.93; H11 -1.38 -0.44 4.84; N12 -0.28 0.53 3.28; C13 0.98 0.81 4.01; H14 1.64 -0.06 3.98; H15 0.76 1.08 5.06; H16 1.49 1.66 3.53; C17 -1.16 1.72 3.35; H18 -1.44 1.92 4.40; H19 -2.07 1.56 2.75; H20 -0.64 2.59 2.93; Cl21 1.92 -2.14 2.36; Al(s) 0.53 -2.11 -0.93; Cu(s) 1.61 0.22 -0.37; Al(s) 0.18 2.37 -0.09; Al(s) -2.65 -1.31 -0.03; Al(s) 2.96 -1.76 0.28"}}, "run_times": ["a search for a fragment's poses with the learned potential PET-MAD (93 atoms): 719 s on 16 vCPUs (AMD EPYC).", "a search for a step's saddles with the learned potential PET-MAD (93 atoms): 893 s on 16 vCPUs (AMD EPYC).", "rev-vdW-DF2 search for a saddle and its ends in our DFT code, with the learned potential PET-MAD choosing the steps, 2 runs (93 atoms): 324 to 1,203 s each on 16 vCPUs (AMD EPYC, Intel Xeon).", "rev-vdW-DF2 relaxation of a slab in our DFT code (72 atoms): 53 s on 16 vCPUs (Intel Xeon).", "rev-vdW-DF2 single point on a slab in our DFT code, with a search for lower electronic states, 3 runs (72 to 93 atoms): 18 to 504 s each on 16 vCPUs (AMD EPYC, Intel Xeon).", "r²SCAN+rVV10 single point on a slab in our DFT code, with a search for lower electronic states, 2 runs (72 to 93 atoms): 320 to 322 s each on 16 vCPUs (Intel Xeon).", "optB88-vdW single point on a slab in our DFT code, with a search for lower electronic states, 2 runs (72 to 93 atoms): 32 to 114 s each on 16 vCPUs (Intel Xeon).", "RPBE single point on a slab in our DFT code, with a search for lower electronic states, 2 runs (72 to 93 atoms): 27 to 40 s each on 16 vCPUs (AMD EPYC).", "searches for saddles and their ends with a learned potential, and not DFT (93 atoms): 22 s on one shared H100.", "rev-vdW-DF2 force constants of an adsorbate by finite differences in our DFT code, 4 runs (93 atoms): 440 to 1,583 s each on 16 vCPUs (AMD EPYC, Intel Xeon)."]}